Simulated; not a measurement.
{"formula": "NdRh3Si2", "space_group": "P6/mmm", "property": "plasma frequency and Fermi velocity", "method": {"name": "r²SCAN", "program": "Our DFT code and BoltzTraP2 26.3.1", "known_error": "In our tests on 28 metals, its plasma frequencies missed the measured ones by 13% in the median and were mostly too high, most of all in the magnets Fe and FeSn, at 1.7 and 2.6 times the measured."}, "notes": ["BoltzTraP2 interpolated the bands from 2808 irreducible k-points. The sums over the Fermi surface are at 300 K, without spin–orbit coupling. The plasma frequency is Drude's, unscreened. All electrons are taken to have one mean free path λ, which isn't calculated. Correlations that make electrons heavier are left out.", "The remaining notes are on the crystal's structure and ground state.", "A real form can lie above another if it is made at high pressure or temperature. DFT can also misrank two forms, as r²SCAN puts rutile above anatase, and hcp Co above bcc.", "Nd is calculated as trivalent, with its 4f electrons held in the core, so their moment and levels are left out. Its PAW file is pslibrary's, regenerated with an added f projector that was set by agreement with VASP."], "caution": "The crystal's structure or ground state is in some doubt; see the notes after the results.", "structure": {"cell": {"a": 5.569, "c": 3.64}, "sites": [["Nd", "1a", 0, 0, 0], ["Rh", "3g", 0.5, 0, 0.5], ["Si", "2c", "1/3", "2/3", 0]], "relaxed_in": "r²SCAN", "starting_structure": "a calculated one from the Materials Project"}, "values": {"plasma_frequency_eV": 5.05, "rms_fermi_velocity_1e5_m_per_s": 8.29, "resistivity_times_mean_free_path_1e-16_ohm_m2": 16.6, "lowest_plasma_frequency_eV": 2.94, "highest_plasma_frequency_eV": 7.7, "resistivity_times_mean_free_path_along_best_axis_1e-16_ohm_m2": 7.75, "resistivity_times_mean_free_path_along_worst_axis_1e-16_ohm_m2": 38.4}, "ground_state": {"method": "r²SCAN", "program": "our DFT code", "energy_above_hull_meV_per_atom": 42, "magnetic_order_without_4f_moments": "none"}, "notes_on_the_results": {"notes": ["The plasma frequency is 2.94 eV in the ab plane and 7.70 along c, with a root mean square of 5.05. On their own k-mesh, these sums have 0.23 states per eV and atom at the Fermi level.", "The resistivity times λ is 38.4 × 10⁻¹⁶ Ω m² in the ab plane and 7.75 along c, with a harmonic mean of 16.6.", "The remaining notes are on the crystal's structure and ground state.", "The crystal lies 42 meV per atom above another structure of this formula, one from the Materials Project in space group Imma."]}, "run_times": {"this_property": ["Our DFT code, r²SCAN single point with band energies, 6 runs (6 atoms, 539 k-points): from 11 s (bands at 84 k-points) to 15 s (bands at 320 k-points) on 4 vCPUs (AMD EPYC), summing to 82 s.", "Our DFT code, r²SCAN single point with band energies, 4 runs (6 atoms, 539 k-points): from 7 s (bands at 429 k-points) to 14 s (bands at 1,404 k-points) on 16 vCPUs (AMD EPYC), summing to 41 s.", "BoltzTraP2, band interpolation and Boltzmann transport, 5 runs (6 atoms, 5 bands): from 10 s (84 irreducible k-points) to 1.9 min (2,808 irreducible k-points) on 4 vCPUs (AMD EPYC), summing to 2.8 min.", "Together these used 28 vCPU-minutes."]}}